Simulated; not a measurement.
{"material": "amorphous SiO₂/largely crystalline HfO₂ with an oxide layer of Tb", "family": "dipole layers between amorphous silica and largely crystalline hafnia", "design": {"dopant": "Tb", "codopant": null, "share": 50}, "added_cations_1e14_per_cm2": {"Tb": 7.26}, "method": "Learned potentials made this structure. NEP89 quenched the two films, and PET-MAD relaxed them, and then, with every mass set to 25 u, melted the middle of the stack at 5000 K, held it at 3200 K for 4.5 ps, cooled it to 1400 K in 9 ps and then to 100 K, and relaxed it. r²SCAN in our DFT code at 500 eV (PAW, Γ point, dipole correction) then relaxed it for up to 12 steps, towards 0.12 eV/Å. Atoms tagged 0 stayed where the potentials put them, and those tagged 2 moved as one body. The undoped stacks' and crystalline oxides' values were calculated beforehand in our DFT code, with the same PAW files. A threshold shift is the vacuum step of a blank, which is the same stack with a layer of HfO₂, less this stack's. The learned potential is poor for open 4f shells, so it melted Y in place of Tb, and only the DFT relaxation tells the two apart. There Tb is trivalent, with its 4f electrons held in the core, so their levels are left out of the gap.", "check_against_measurements": "This method missed its check: for six elements, differences between mean shifts were 0.32 V off, where 0.25 was allowed and predicting no change gives 0.44. That supports a large change's direction, and not its size. The other quantities are unchecked. No measured shift was compared for Tb.", "limits": "There is no silicon channel, gate metal or fixed charge, and the layer was put at the interface by hand. The potentials have no explicit long-range electrostatics. PET-MAD's energies favour large dipoles more than r²SCAN's do, so it probably exaggerates differences between layers. The slab's free faces can set its gap. The melt's height is fixed by an assumed volume for each oxide, which the added thickness mostly repeats.", "note": "This is one small glass. Its step scatters from glass to glass by 0.6 to 1.2 V, depending on the layer, so only the mean of many is a prediction. A state's shares are as our DFT code divides it among the atoms, and another division would give other shares.", "caution": "Some of these results are doubtful; see the notes after them.", "zero_of_the_shifts": "The blank only adds HfO₂ to HfO₂, which should shift nothing, yet its vacuum step lies 0.26 ± 0.05 V from that of the stack with no layer, for an unknown cause. So the zero of these shifts is unsure by about that much, and those from the blank were mostly more negative than the measured ones.", "threshold_shift_of_all_cells_V": {"mean": -0.387, "standard_error": 0.08, "cells": 128, "mean_from_the_stack_with_no_layer": -0.123}, "r2SCAN": {"vacuum_step_hafnia_less_silica_eV": -1.171, "slab_gap_eV": 4.116, "highest_filled_state_shares": {"O": 0.95, "Si": 0.0, "Hf": 0.05, "Tb": 0.0}, "lowest_empty_state_shares": {"O": 0.59, "Si": 0.02, "Hf": 0.29, "Tb": 0.11}, "threshold_shift_V": -0.828, "largest_force_left_eV_per_angstrom": 0.111, "dopants": {"Tb": {"effective_coordination_number": 5.24, "oxygen_bond_angstrom": 2.262, "share_of_its_oxygens_on_Si": 0.46, "share_of_its_oxygens_on_Hf": 0.69}}, "Si_O_Si_bridges": 41, "oxygens_on_one_Si": 14, "O_O_bonds": 0}, "HSE06_on_that_structure": {"vacuum_step_hafnia_less_silica_eV": -1.286, "slab_gap_eV": 5.202}, "structure_from_the_learned_potentials": {"cell_angstrom": [10.5, 10.5, 29.0], "elements": "O O O O Si O O Si O O O Si O O Si O O Si O O O O O O O O O O Si O Si O Si O O Si O Si O O O O Si O Si O O Si O O Si Si Si O O Si O O O O O Si Si O Si Si O Si Si Si O O O O O O O O O O O Hf Hf O Hf Hf O O O O O O O O O O O O O Hf O Hf O Hf O O O Hf O O O O Hf O O O O O Hf O Hf O Hf Hf Hf Hf Hf Hf Hf Hf O O O Hf Hf O O Hf O O O Hf O Hf O O O O O Tb O Tb O O Tb Tb Tb Tb Tb Tb O O O O", "tags": "10111101010011110011001101001001100010001001010101010111000000010100100111211111222121211122212122222212121112221111221211211111212212222222111211111111111111111111", "positions_angstrom": [[1.238, 4.001, 11.503], [8.316, 8.392, 5.394], [7.47, 7.64, 11.863], [1.215, 2.084, 9.68], [0.295, 2.971, 10.663], [9.992, 7.967, 15.501], [6.318, 6.711, 5.216], [4.614, 3.707, 13.813], [1.421, 1.264, 5.47], [10.122, 2.142, 11.89], [6.534, 1.057, 5.895], [5.37, 5.598, 5.907], [3.817, 10.303, 10.257], [3.943, 5.35, 9.786], [5.359, 0.632, 14.032], [0.025, 4.93, 13.9], [9.181, 1.003, 5.536], [1.27, 0.757, 8.767], [4.521, 10.192, 12.916], [2.112, 4.898, 18.423], [0.269, 9.429, 5.67], [5.67, 9.144, 5.702], [2.631, 1.404, 12.282], [3.772, 7.907, 8.725], [2.613, 5.385, 7.511], [8.778, 5.956, 10.198], [7.86, 4.992, 8.072], [8.038, 2.604, 7.252], [3.319, 0.057, 11.793], [3.978, 0.631, 5.67], [2.709, 4.539, 6.126], [9.626, 3.626, 9.758], [4.595, 9.328, 9.136], [3.137, 3.019, 6.424], [5.168, 0.045, 7.968], [8.206, 8.943, 8.295], [1.04, 9.999, 9.776], [0.126, 0.5, 6.053], [1.202, 4.577, 5.534], [2.591, 0.856, 7.84], [1.978, 2.947, 19.908], [9.595, 8.329, 7.716], [6.825, 8.054, 5.977], [5.843, 8.769, 10.026], [2.78, 1.459, 6.339], [3.141, 3.574, 14.588], [8.992, 4.563, 5.732], [7.693, 6.079, 11.423], [10.44, 6.802, 5.742], [3.754, 6.612, 12.099], [10.389, 5.257, 6.215], [0.806, 9.144, 11.145], [3.793, 6.082, 8.351], [7.258, 10.392, 11.598], [8.525, 5.476, 15.362], [7.185, 8.968, 10.921], [3.939, 5.173, 5.239], [8.042, 10.459, 7.729], [7.034, 8.044, 7.606], [0.086, 0.824, 7.666], [4.993, 6.322, 7.308], [9.786, 8.22, 6.101], [7.77, 4.099, 6.722], [8.407, 8.886, 9.856], [9.235, 4.966, 8.941], [4.605, 5.462, 11.31], [6.305, 4.276, 6.064], [5.329, 0.082, 6.345], [8.892, 4.608, 14.042], [7.97, 1.132, 6.617], [10.423, 5.112, 7.849], [10.21, 9.714, 12.226], [4.594, 5.487, 17.656], [9.917, 3.675, 20.094], [5.755, 7.075, 23.73], [10.158, 5.957, 17.721], [2.58, 9.526, 15.108], [4.692, 3.525, 20.019], [9.79, 8.883, 18.248], [7.164, 5.68, 18.497], [8.518, 1.823, 21.968], [1.798, 8.82, 23.356], [4.384, 0.072, 22.257], [2.242, 9.316, 12.088], [9.631, 3.574, 22.257], [5.505, 5.302, 19.481], [5.796, 5.318, 21.774], [2.208, 5.998, 16.241], [0.038, 0.938, 14.53], [5.496, 4.745, 14.646], [8.197, 7.07, 23.782], [2.945, 0.071, 23.781], [3.269, 5.322, 21.969], [1.842, 8.589, 17.7], [0.504, 7.073, 23.728], [4.377, 8.405, 17.834], [5.755, 3.571, 23.732], [0.547, 8.82, 21.771], [2.946, 3.571, 23.784], [1.797, 5.321, 23.356], [8.196, 0.071, 23.78], [7.05, 8.82, 23.358], [1.84, 0.365, 19.134], [1.798, 1.819, 23.357], [1.787, 7.109, 19.721], [0.546, 5.322, 21.77], [9.878, 0.107, 20.173], [2.924, 6.894, 18.031], [4.647, 7.035, 20.021], [3.268, 1.822, 21.968], [8.52, 8.82, 21.967], [8.517, 5.322, 21.966], [8.582, 7.207, 18.426], [6.893, 0.103, 14.163], [7.499, 7.933, 16.83], [7.408, 8.549, 19.49], [8.196, 3.573, 23.784], [5.796, 1.813, 21.774], [0.193, 6.237, 15.664], [0.545, 1.812, 21.772], [2.57, 3.922, 16.667], [6.196, 10.264, 17.927], [7.048, 1.819, 23.358], [5.485, 8.957, 19.461], [6.606, 9.57, 16.023], [0.53, 5.36, 19.611], [0.354, 1.876, 19.677], [9.592, 1.916, 15.969], [4.383, 3.572, 22.26], [3.547, 1.921, 19.509], [2.946, 7.071, 23.782], [5.796, 8.819, 21.774], [4.435, 0.106, 20.074], [9.634, 0.072, 22.255], [7.048, 5.321, 23.358], [3.268, 8.821, 21.967], [0.505, 3.573, 23.726], [4.383, 7.073, 22.258], [5.756, 0.072, 23.73], [0.504, 0.072, 23.728], [9.734, 1.79, 17.982], [0.839, 8.98, 19.467], [8.713, 3.004, 14.417], [9.634, 7.072, 22.255], [0.671, 7.577, 10.922], [3.398, 2.196, 17.523], [0.851, 3.177, 16.05], [4.879, 0.243, 15.542], [4.363, 4.137, 12.24], [3.718, 8.086, 13.898], [5.264, 2.202, 13.711], [6.332, 6.122, 16.115], [5.506, 7.959, 15.13], [8.333, 0.351, 16.298], [3.214, 10.189, 17.016], [1.461, 6.084, 12.146], [8.368, 10.472, 18.515], [1.321, 2.647, 13.45], [8.704, 0.781, 12.806], [0.651, 9.224, 14.289], [6.194, 5.59, 11.031], [9.726, 6.928, 20.132], [8.186, 5.128, 12.668], [1.575, 7.196, 13.959]]}, "structure_after_r2SCAN": {"cell_angstrom": [10.5, 10.5, 29.0], "elements": "O O O O Si O O Si O O O Si O O Si O O Si O O O O O O O O O O Si O Si O Si O O Si O Si O O O O Si O Si O O Si O O Si Si Si O O Si O O O O O Si Si O Si Si O Si Si Si O O O O O O O O O O O Hf Hf O Hf Hf O O O O O O O O O O O O O Hf O Hf O Hf O O O Hf O O O O Hf O O O O O Hf O Hf O Hf Hf Hf Hf Hf Hf Hf Hf O O O Hf Hf O O Hf O O O Hf O Hf O O O O O Tb O Tb O O Tb Tb Tb Tb Tb Tb O O O O", "tags": "10111101010011110011001101001001100010001001010101010111000000010100100111211111222121211122212122222212121112221111221211211111212212222222111211111111111111111111", "positions_angstrom": [[1.362, 4.007, 11.344], [8.316, 8.392, 5.394], [7.499, 7.709, 11.844], [1.25, 2.129, 9.58], [0.355, 2.997, 10.58], [10.206, 7.825, 15.412], [6.318, 6.711, 5.216], [4.898, 3.578, 13.591], [1.421, 1.264, 5.47], [10.263, 2.128, 11.8], [6.534, 1.057, 5.895], [5.37, 5.598, 5.907], [3.792, 10.256, 10.157], [3.988, 5.306, 9.744], [5.527, 0.504, 13.788], [0.2, 4.882, 13.641], [9.181, 1.003, 5.536], [1.27, 0.757, 8.767], [4.621, 10.067, 12.735], [2.46, 4.856, 18.141], [0.269, 9.429, 5.67], [5.67, 9.144, 5.702], [2.774, 1.371, 12.179], [3.762, 7.87, 8.725], [2.613, 5.385, 7.511], [8.853, 6.038, 10.135], [7.86, 4.992, 8.072], [8.038, 2.604, 7.252], [3.367, -0.01, 11.701], [3.978, 0.631, 5.67], [2.709, 4.539, 6.126], [9.61, 3.636, 9.77], [4.607, 9.296, 9.092], [3.137, 3.019, 6.424], [5.168, 0.045, 7.968], [8.206, 8.943, 8.295], [1.028, 10.02, 9.76], [0.126, 0.5, 6.053], [1.202, 4.577, 5.534], [2.591, 0.856, 7.84], [2.324, 2.888, 19.592], [9.595, 8.329, 7.716], [6.825, 8.054, 5.977], [5.846, 8.756, 10.006], [2.78, 1.459, 6.339], [3.446, 3.474, 14.379], [8.992, 4.563, 5.732], [7.772, 6.165, 11.354], [10.44, 6.802, 5.742], [3.89, 6.54, 12.027], [10.389, 5.257, 6.215], [0.823, 9.114, 11.082], [3.793, 6.082, 8.351], [7.276, 10.504, 11.426], [8.79, 5.398, 15.223], [7.19, 9.024, 10.88], [3.939, 5.173, 5.239], [8.042, 10.459, 7.729], [7.034, 8.044, 7.606], [0.086, 0.824, 7.666], [4.993, 6.322, 7.308], [9.786, 8.22, 6.101], [7.77, 4.099, 6.722], [8.428, 8.892, 9.846], [9.235, 4.966, 8.941], [4.743, 5.421, 11.21], [6.305, 4.276, 6.064], [5.329, 0.082, 6.345], [9.072, 4.591, 13.854], [7.97, 1.132, 6.617], [10.423, 5.112, 7.849], [10.222, 9.652, 12.163], [4.941, 5.41, 17.389], [10.267, 3.62, 19.772], [6.112, 7.031, 23.4], [10.52, 5.874, 17.451], [2.718, 9.498, 14.94], [5.052, 3.48, 19.698], [10.114, 8.858, 17.907], [7.527, 5.624, 18.178], [8.874, 1.779, 21.637], [2.154, 8.776, 23.026], [4.741, 0.028, 21.926], [2.258, 9.282, 12.014], [9.988, 3.529, 21.926], [5.892, 5.25, 19.186], [6.153, 5.274, 21.444], [2.598, 5.969, 15.944], [0.29, 0.968, 14.365], [5.833, 4.584, 14.396], [8.554, 7.025, 23.452], [3.302, 0.027, 23.45], [3.625, 5.278, 21.638], [2.15, 8.481, 17.447], [0.861, 7.029, 23.398], [4.708, 8.375, 17.531], [6.112, 3.527, 23.401], [0.904, 8.775, 21.441], [3.302, 3.527, 23.454], [2.154, 5.277, 23.026], [8.553, 0.026, 23.45], [7.406, 8.776, 23.027], [2.149, 0.294, 18.817], [2.154, 1.775, 23.026], [2.147, 7.041, 19.467], [0.902, 5.278, 21.44], [10.213, 0.046, 19.855], [3.282, 6.834, 17.784], [4.996, 6.974, 19.694], [3.625, 1.778, 21.637], [8.876, 8.776, 21.637], [8.874, 5.278, 21.636], [8.944, 7.166, 18.04], [7.035, -0.094, 13.924], [7.765, 7.904, 16.537], [7.747, 8.465, 19.153], [8.553, 3.529, 23.453], [6.152, 1.769, 21.444], [0.529, 6.142, 15.393], [0.902, 1.768, 21.442], [2.893, 3.874, 16.41], [6.493, 10.241, 17.671], [7.405, 1.775, 23.028], [5.831, 8.9, 19.168], [6.786, 9.482, 15.794], [0.871, 5.314, 19.3], [0.704, 1.809, 19.366], [9.795, 1.941, 15.737], [4.739, 3.528, 21.93], [3.908, 1.888, 19.216], [3.302, 7.027, 23.451], [6.153, 8.775, 21.443], [4.753, 0.047, 19.758], [9.991, 0.028, 21.925], [7.405, 5.277, 23.028], [3.625, 8.777, 21.636], [0.862, 3.529, 23.396], [4.74, 7.029, 21.927], [6.112, 0.028, 23.399], [0.861, 0.027, 23.398], [10.05, 1.729, 17.696], [1.129, 8.884, 19.18], [8.878, 2.98, 14.168], [9.991, 7.028, 21.924], [0.71, 7.569, 10.766], [3.712, 2.15, 17.236], [1.117, 3.236, 15.778], [5.058, 0.178, 15.307], [4.576, 4.043, 12.05], [3.842, 8.001, 13.81], [5.528, 2.067, 13.423], [6.599, 6.041, 15.86], [5.701, 7.866, 14.919], [8.556, 0.357, 15.969], [3.451, 10.17, 16.831], [1.614, 6.085, 11.925], [8.672, 10.425, 18.203], [1.498, 2.675, 13.323], [8.793, 0.796, 12.678], [0.746, 9.215, 14.213], [6.306, 5.644, 10.9], [10.09, 6.939, 19.789], [8.291, 5.205, 12.569], [1.669, 7.147, 13.795]]}, "notes_on_the_results": {"known_limit": "Where our DFT code holds a lanthanide's 4f shell in the core, it uses pslibrary's PAW files with an added f projector. That projector was set by agreement with VASP, so a repeat in VASP isn't wholly independent. "}, "run_times": ["melt and quench of 2 cells with the learned potential PET-MAD, 64 runs (164 atoms): 2,140 to 5,360 s each on 4 vCPUs (AMD EPYC, Intel Xeon).", "r²SCAN relaxation in our DFT code, 128 runs (164 atoms): 125 to 1,209 s each on 16 vCPUs (AMD EPYC, Intel Xeon).", "HSE06 single point in our DFT code, 4 runs (164 atoms): 485 to 1,834 s each on 16 vCPUs (AMD EPYC, Intel Xeon)."]}